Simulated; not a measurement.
{"formula": "V4O9", "space_group": "C2/m", "property": "refractive index and optical absorption", "method": {"name": "r²SCAN+U by independent particles, moved to HSE06's gap, without excitons, local fields, phonons or spin–orbit coupling", "program": "dft", "known_error": "We have no test on magnets, and in our tests on 54 other crystals with direct gaps over 1.2 eV, it missed the refractive index measured below the gap by 3% on average."}, "notes": ["HSE06 can hold up moments and open a false gap in a compound that is really a metal, as many with one d electron or a mixed valence are.", "The onsets share the error of HSE06's gap. In our tests on seven magnetic oxides of Ti or V, HSE06's gap was 0.9 to 2.2 eV wider than the measured one.", "The remaining notes are on the crystal's structure and ground state.", "r²SCAN+U can choose the wrong magnetic order, or give one to a crystal that really has none.", "A U can give moments to a compound with one d electron that really has none, as it does the metal SrVO₃, and VO₂, whose ions really pair.", "With a U, an order of the d orbitals can distort a crystal far more than it really does."], "caution": "Some of these results are doubtful; see the notes after them.", "values": {"refractive_index_at_long_wavelengths": 2.16, "electronic_permittivity": 4.66, "refractive_index_at_589_nm": 2.28, "refractive_index_at_589_nm_by_polarisation": {"along b": 2.26, "at 14° from c": 2.27, "at 14° from a": 2.32}, "birefringence_at_long_wavelengths": 0.063, "birefringence_at_589_nm": 0.064, "abbe_number": null, "onset_of_direct_absorption_at_1_per_μm_eV": 2.63, "onset_above_band_gap_eV": 0.28, "onset_of_direct_absorption_at_10_per_μm_eV": 3.1, "direct_absorption_at_589_nm_per_μm": 0, "efficiency_of_an_ideal_solar_cell_0.5_μm_thick_by_direct_absorption_percent": 9.2}, "structure": {"cell": {"a": 8.198, "b": 10.354, "c": 16.524, "beta": 90.28}, "sites": [["V", "4i", 0.1406, 0, 0.3479], ["V", "4i", 0.1555, 0, 0.1069], ["V", "4i", 0.2105, 0, 0.578], ["V", "4i", 0.2222, 0, 0.8767], ["V", "8j", 0.0175, 0.2874, 0.6488], ["V", "8j", 0.0195, 0.2855, 0.8535], ["O", "4i", 0.1207, 0, 0.2512], ["O", "4i", 0.1837, 0, 0.4821], ["O", "4i", 0.1894, 0, 0.0118], ["O", "4i", 0.2419, 0, 0.7809], ["O", "8j", 0.0332, 0.1236, 0.8859], ["O", "8j", 0.0394, 0.1224, 0.6191], ["O", "8j", 0.0402, 0.2859, 0.25], ["O", "8j", 0.1188, 0.3655, 0.094], ["O", "8j", 0.1259, 0.3688, 0.4031], ["O", "8j", 0.1961, 0.3618, 0.6426], ["O", "8j", 0.1996, 0.36, 0.8592]], "relaxed_in": "r²SCAN+U (U = 1 eV on V)", "starting_structure": "a calculated one from the Materials Project"}, "ground_state": {"method": "r²SCAN+U", "program": "dft", "energy_above_hull_meV_per_atom": 1, "magnetic_order": "ferromagnetic", "kind_of_order_is_decided_in_this_method": false}, "notes_on_the_results": {"notes": ["Every transition is moved up by 1.28 eV, which makes the least direct gap 2.50 eV, as in HSE06. The band gap in HSE06 is 2.35 eV, and without a phonon or the flip of a spin nothing is absorbed between the two.", "The transition across r²SCAN+U's least direct gap, at Γ, is forbidden or nearly so: its Kane energy 2|p|²/m is under 0.01 eV. The first transition at that point whose mean Kane energy is 1 eV or more lies 2.38 eV higher.", "The polarisations' onsets lie close together: their spread, from where one reaches 1 per μm to where all do, is 0.02 eV.", "Up to 10 eV, the mean ε₂, smoothed, has peaks of 1.7 at 3.2 eV and 6.8 at 5.9 eV.", "The mean index rises by 0.1795 from 656 to 486 nm, for an Abbe number of 7.2, which doesn't count, since the crystal absorbs at or near those wavelengths.", "Sunlight (AM1.5G) offers 8.2 mA/cm² above the band gap of 2.35 eV, of which a film 500 nm thick on a mirror, with no reflection at its front, absorbs 4.9 by direct transitions. With only the radiative loss of a perfect absorber with that gap, a film's efficiency would be 9.2%. That is as uncertain as the absorption near the edge.", "The shift exceeds the gap that it corrects, so the strength of the absorption near the edge is uncertain. Where that absorption is strong, the index is uncertain too, even at long wavelengths. In a magnet one shift for all transitions is crude, and those within an ion's own shell, which colour many such crystals, are missing.", "The remaining notes are on the crystal's structure and ground state.", "The crystal's relaxation began in space group Cmcm with 52 atoms in the primitive cell, and didn't keep that symmetry.", "The magnetic order is undecided, since the lowest states are too close to rank with confidence.", "The gap depends on the order: in r²SCAN+U and on the same k-points, another state, with opposed spins and no net moment, has a gap that is 0.08 eV wider."]}, "run_times": {"this_property": ["HSE06 single point with band energies (52 atoms, 12 k-points, bands at 1 k-point, spin-polarised): 2.0 min on 32 vCPUs (AMD EPYC).", "r²SCAN+U single point with independent-particle optics, 2 runs (52 atoms, 60 k-points, spin-polarised): 4.7 min (1 k-point for the optics, 146 empty bands) and 40 min (231 empty bands) on 16 vCPUs (AMD EPYC).", "Together these used 13 vCPU-hours."]}}